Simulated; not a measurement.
{"property": "hyperfine couplings of a paramagnetic defect, as ESR and ENDOR would see them", "host": "β-Si₃N₄", "formula": "Si3N4", "defect": "P on a site of N", "symbol": "P_N", "charge": 1, "spin_S": "1/2", "lies_on": "site 1 of N's 2 kinds (3 Si at a mean 1.73 Å in the crystal)", "method": "Every coupling is calculated by DFT, and not measured, in the plane-wave PAW program VASP 6.6.1 (a patched build), with the tensors as in Szász, Hornos, Marsman and Gali (Phys. Rev. B 88, 075202). Each is under its method's name: the screened hybrid HSE06; DD-PBE0, an unscreened hybrid with a share of 1/ε∞ = 0.248 of exact exchange (with ε∞ from r²SCAN in our DFT code); the meta-GGA r²SCAN; or the GGA PBEsol. With less exact exchange a trapped carrier tends to spread further. The cell has 168 sites, on r²SCAN's lattice from our DFT code, with the Γ point alone, a cutoff of 400 eV and the PAW files N, P_GW and Si_GW. The starting structure and the spin came from an earlier search over sites, shapes and spins, in r²SCAN and HSE06 in our DFT code. HSE06 relaxed it at that spin, aiming at forces under 0.05 eV/Å. Each method was then made self-consistent at that one structure and spin, from HSE06's orbitals. The contact term includes VASP's perturbative term for the core's polarisation at N, which VASP finds with a GGA's potential in every method. It leaves out the frozen core's polarisation at P and Si. The calculation is scalar-relativistic, with no spin–orbit coupling, and so has no g shift and no orbital term. It has no vibrations either. Nuclear spins, moments and abundances are from EasySpin's table, after Stone (IAEA INDC(NDS)-0658 and 0650).", "lab_check": "For nuclei other than transition-metal guests' own, the method passed its check against 73 measured couplings of 45 centres: HSE06's median error in a coupling's size was 7%, with 65 within 30%. DD-PBE0's was 7%, r²SCAN's 10% and PBEsol's 19%. HSE06's median error in 16 measured quadrupole couplings' sizes was 8%, and 58 of 71 centres had the point group of their source's model. Signs weren't checked, and many of the measured values were read from abstracts or from others' tables. Another 8 measured centres have no finished calculation.", "known_error": "In tests in HSE06 on a few centres, the largest coupling of the atom with the most spin changed by up to 7% in a cell twice as large (5 centres, in SiC, AlN, Si₃N₄ and HfO₂), by up to 3% with a higher cutoff and finer grids (9 centres), and by under 1% when relaxed further (10). In the first two of those tests, weaker couplings changed by up to 11% and 6%. All of those were at the Γ point. For five more centres in smaller cells of InGaZnO₄, In₂O₃ and ZnO, three of them at a mean-value point, the higher cutoff and finer grids changed none by over 4%. In narrower gaps the spin reaches further, and the errors are larger: for Se⁺ in Si, in PBEsol, 512 sites on a mesh changed the nearest Si's coupling by about 20%, and a weaker one by over a factor of two. Each PAW file was tested on a few small radicals or free ions, against all-electron X2C in PySCF in the same functional, with the coupling's operator by our own code. Each isotope below has VASP's error in a for the worst test with s-like spin, and for the worst with pure p or d spin, whose a comes from polarisation alone, where there was such a test. Those errors are percentages of the all-electron HSE06 value, and a positive one lies on the side away from zero. With p or d spin, much of r²SCAN's and PBEsol's difference from HSE06 in a is this error in the core's treatment, so b and the atoms' spins compare the functionals more fairly. The field gradients weren't tested in that way. Quadrupole couplings of B, Zn, Ga, Ge and In may be somewhat off. Searching 47 defects again, with three times the random moves, found a state that was over 0.1 eV lower at 5 of their 154 stable charges (3%), all in oxides.", "definitions": "Couplings are for H = S·A·I, with the state's whole spin S, and include the sign of the isotope's magnetic moment. The isotropic part a is the contact term. The axial part b is half of the dipolar principal value of largest size, so an axial tensor has a + 2b along its axis and a − b across it. At g = 2, 28.0 MHz splits a line by 1 mT. Vzz is the electric field gradient's principal value of largest size, and η is |Vxx − Vyy|/|Vzz|. In the methods other than HSE06, b and Vzz are from the principal values whose axes lie nearest to HSE06's. An atom's spin is the net spin, in electrons, of all the space that is nearer to it than to any other atom, so a vacancy's is shared among its neighbours. The parts by angular momentum are those within its PAW sphere, which misses much of a diffuse orbital and can take in some of a neighbour's. Places are in Å from the defect's middle. They and the axes are in the Cartesian frame of the primitive cell below. A small v is a vacancy.", "notes": ["In the search this charge was never the lowest, at any Fermi level in the gap, so it would be seen only out of equilibrium, as after light or irradiation."], "structure_in_HSE06": {"in_words": "One P lies on a 3-fold site of N, with 3 Si at 2.12 to 2.13 Å.", "atoms_as_element_x_y_z_spin": ["P 0.00 0.00 0.00 0.64", "Si -0.22 -2.11 0.00 0.01", "Si 1.94 0.87 0.00 0.01", "Si -1.72 1.25 0.00 0.01"]}, "spin_on_all_atoms_by_element": {"HSE06": {"N": 0.33, "P": 0.64, "Si": 0.04}, "DD-PBE0": {"N": 0.33, "P": 0.64, "Si": 0.04}, "r²SCAN": {"N": 0.34, "P": 0.63, "Si": 0.03}, "PBEsol": {"N": 0.37, "P": 0.57, "Si": 0.06}}, "isotopes": {"³¹P": {"I": "1/2", "γ/2π_MHz/T": 17.251, "natural_abundance_percent": 100.0, "tests_on_radicals": {"with s-like spin": {"all_electron_a_in_HSE06_MHz": 1159, "VASP's_error_percent": {"HSE06": 2, "r²SCAN": -4, "PBEsol": 3}}, "with pure p spin": {"all_electron_a_in_HSE06_MHz": 131, "VASP's_error_percent": {"HSE06": 14, "r²SCAN": -21, "PBEsol": 31}}, "VASP's_error_in_b_in_HSE06_percent": -1}}, "¹⁴N": {"I": "1", "γ/2π_MHz/T": 3.078, "Q_barn": 0.02044, "natural_abundance_percent": 99.632, "tests_on_radicals": {"with s-like spin": {"all_electron_a_in_HSE06_MHz": 127, "VASP's_error_percent": {"HSE06": 2, "r²SCAN": 13, "PBEsol": 5}}, "with pure p spin": {"all_electron_a_in_HSE06_MHz": 26.2, "VASP's_error_percent": {"HSE06": 6, "r²SCAN": 67, "PBEsol": 22}}, "VASP's_error_in_b_in_HSE06_percent": 3}}, "²⁹Si": {"I": "1/2", "γ/2π_MHz/T": -8.465, "natural_abundance_percent": 4.6832, "tests_on_radicals": {"with s-like spin": {"all_electron_a_in_HSE06_MHz": -416, "VASP's_error_percent": {"HSE06": 1, "r²SCAN": -5, "PBEsol": 2}}, "with pure p spin": {"all_electron_a_in_HSE06_MHz": -145, "VASP's_error_percent": {"HSE06": 3, "r²SCAN": -15, "PBEsol": 8}}, "VASP's_error_in_b_in_HSE06_percent": -1}}}, "about_the_shells": "No symmetry was imposed on the runs. The approximate point group has those of the crystal's operations that keep the nearby atoms within 0.07 Å (0.2 Å in a flexible network, if its bonds match), and the main spins and their couplings within 15%, in HSE06 or on a mesh if one was run. Spins and tensors are averaged over it, since the supercell and its k-point often have less symmetry than the defect. Where they split like nuclei by more than that, the group found is too low. A shell is the nuclei of one element that lie about as far from the defect's middle and whose principal values match within about 5% of the largest, by symmetry or by chance. Its values are their mean, and its place, neighbours and axis are those of one of them. Only the defect's own atoms, those with the most spin and the most strongly coupled are given, and none that lies nearly as close to the defect's image in the next cell. The values are for one frozen structure, whose spin can be gathered on fewer atoms than ESR finds. A real centre that hops or tunnels between like distortions shows their average, and one on another of the host's sites may differ.", "approximate_point_group": "C3h", "shells": [{"nucleus": "³¹P", "count": 1, "role": "the defect's own and the one with the most spin in HSE06", "place_Å": "0.00 0.00 0.00", "neighbours": "3 Si at 2.12 to 2.13 Å", "spin_on_each_atom": {"HSE06": 0.64, "DD-PBE0": 0.641, "r²SCAN": 0.629, "PBEsol": 0.57}, "spin_in_its_sphere_in_HSE06": {"s": 0.019, "p": 0.396, "d": -0.003}, "isotropic_a_MHz": {"HSE06": 258, "DD-PBE0": 252, "r²SCAN": 331, "PBEsol": 200}, "axial_b_MHz": {"HSE06": 264, "DD-PBE0": 265, "r²SCAN": 260, "PBEsol": 239}, "principal_values_in_HSE06_MHz": [786, -5.8, -5.8], "axis_of_b_in_HSE06": "0.00 0.00 1.00"}, {"nucleus": "¹⁴N", "count": 2, "place_Å": "0.00 0.00 -2.78", "from_the_nearest_atom_with_the_most_spin_Å": 2.78, "neighbours": "3 Si at 1.76 Å", "spin_on_each_atom": {"HSE06": 0.116, "DD-PBE0": 0.116, "r²SCAN": 0.119, "PBEsol": 0.124}, "spin_in_its_sphere_in_HSE06": {"s": 0.007, "p": 0.077}, "isotropic_a_MHz": {"HSE06": 17.3, "DD-PBE0": 17.3, "r²SCAN": 20.1, "PBEsol": 14.4}, "core's_part_of_a_in_HSE06_MHz": -5.92, "axial_b_MHz": {"HSE06": 6.13, "DD-PBE0": 6.11, "r²SCAN": 6.4, "PBEsol": 6.28}, "principal_values_in_HSE06_MHz": [29.6, 11.2, 11.2], "axis_of_b_in_HSE06": "0.00 0.00 1.00", "quadrupole_coupling_eQVzz/h_MHz": {"HSE06": -1.68, "DD-PBE0": -1.69, "r²SCAN": -1.65, "PBEsol": -1.47}, "η_in_HSE06": 0.0}, {"nucleus": "²⁹Si", "count": 3, "place_Å": "-0.22 -2.11 0.00", "from_the_nearest_atom_with_the_most_spin_Å": 2.12, "neighbours": "3 N at 1.70 to 1.71 Å and 1 P at 2.12 Å", "spin_on_each_atom": {"HSE06": 0.01, "DD-PBE0": 0.01, "r²SCAN": 0.008, "PBEsol": 0.013}, "spin_in_its_sphere_in_HSE06": {"s": -0.002, "p": -0.006, "d": 0.004}, "isotropic_a_MHz": {"HSE06": 20.6, "DD-PBE0": 20.6, "r²SCAN": 20.2, "PBEsol": 14.8}, "axial_b_MHz": {"HSE06": 1.13, "DD-PBE0": 1.13, "r²SCAN": 1.12, "PBEsol": 0.75}, "principal_values_in_HSE06_MHz": [22.9, 19.9, 19.0], "axis_of_b_in_HSE06": "-0.05 1.00 0.00"}, {"nucleus": "²⁹Si", "count": 6, "place_Å": "-0.21 -1.75 -2.89", "from_the_nearest_atom_with_the_most_spin_Å": 3.38, "neighbours": "4 N at 1.73 to 1.76 Å", "spin_on_each_atom": {"HSE06": 0.0, "DD-PBE0": 0.0, "r²SCAN": 0.0, "PBEsol": 0.002}, "isotropic_a_MHz": {"HSE06": 2.84, "DD-PBE0": 2.8, "r²SCAN": 2.95, "PBEsol": 2.77}, "axial_b_MHz": {"HSE06": -0.51, "DD-PBE0": -0.51, "r²SCAN": -0.54, "PBEsol": -0.52}, "principal_values_in_HSE06_MHz": [3.46, 3.23, 1.82], "axis_of_b_in_HSE06": "-0.18 0.40 0.90"}, {"nucleus": "¹⁴N", "count": 6, "place_Å": "2.57 0.31 1.48", "from_the_nearest_atom_with_the_most_spin_Å": 2.99, "neighbours": "3 Si at 1.71 to 1.74 Å", "spin_on_each_atom": {"HSE06": 0.011, "DD-PBE0": 0.011, "r²SCAN": 0.012, "PBEsol": 0.013}, "spin_in_its_sphere_in_HSE06": {"s": 0.001, "p": 0.007}, "isotropic_a_MHz": {"HSE06": 1.49, "DD-PBE0": 1.49, "r²SCAN": 1.67, "PBEsol": 1.36}, "core's_part_of_a_in_HSE06_MHz": -0.55, "axial_b_MHz": {"HSE06": 0.73, "DD-PBE0": 0.73, "r²SCAN": 0.78, "PBEsol": 0.77}, "principal_values_in_HSE06_MHz": [2.94, 0.78, 0.74], "axis_of_b_in_HSE06": "0.77 0.24 0.59", "quadrupole_coupling_eQVzz/h_MHz": {"HSE06": -2.16, "DD-PBE0": -2.17, "r²SCAN": -2.07, "PBEsol": -2.0}, "η_in_HSE06": 0.26}, {"nucleus": "¹⁴N", "count": 2, "place_Å": "0.00 0.00 -5.77", "from_the_nearest_atom_with_the_most_spin_Å": 5.77, "neighbours": "3 Si at 1.73 Å", "spin_on_each_atom": {"HSE06": 0.006, "DD-PBE0": 0.005, "r²SCAN": 0.007, "PBEsol": 0.008}, "spin_in_its_sphere_in_HSE06": {"p": 0.004}, "isotropic_a_MHz": {"HSE06": 0.52, "DD-PBE0": 0.51, "r²SCAN": 0.74, "PBEsol": 0.51}, "core's_part_of_a_in_HSE06_MHz": -0.28, "axial_b_MHz": {"HSE06": 0.33, "DD-PBE0": 0.33, "r²SCAN": 0.4, "PBEsol": 0.46}, "principal_values_in_HSE06_MHz": [1.19, 0.19, 0.19], "axis_of_b_in_HSE06": "0.00 0.00 1.00", "quadrupole_coupling_eQVzz/h_MHz": {"HSE06": -2.22, "DD-PBE0": -2.22, "r²SCAN": -2.18, "PBEsol": -2.02}, "η_in_HSE06": 0.0}, {"nucleus": "²⁹Si", "count": 6, "place_Å": "4.10 -0.51 1.47", "from_the_nearest_atom_with_the_most_spin_Å": 4.38, "neighbours": "4 N at 1.72 to 1.73 Å", "spin_on_each_atom": {"HSE06": 0.001, "DD-PBE0": 0.001, "r²SCAN": 0.001, "PBEsol": 0.001}, "isotropic_a_MHz": {"HSE06": -0.6, "DD-PBE0": -0.61, "r²SCAN": -0.7, "PBEsol": -0.83}, "axial_b_MHz": {"HSE06": -0.23, "DD-PBE0": -0.24, "r²SCAN": -0.24, "PBEsol": -0.24}, "principal_values_in_HSE06_MHz": [-1.07, -0.42, -0.32], "axis_of_b_in_HSE06": "0.91 -0.41 -0.03"}, {"nucleus": "²⁹Si", "count": 6, "place_Å": "2.26 -2.91 1.47", "from_the_nearest_atom_with_the_most_spin_Å": 3.97, "neighbours": "4 N at 1.72 to 1.74 Å", "spin_on_each_atom": {"HSE06": 0.0, "DD-PBE0": 0.0, "r²SCAN": 0.0, "PBEsol": 0.0}, "isotropic_a_MHz": {"HSE06": -0.45, "DD-PBE0": -0.47, "r²SCAN": -0.5, "PBEsol": -0.56}, "axial_b_MHz": {"HSE06": -0.21, "DD-PBE0": -0.21, "r²SCAN": -0.2, "PBEsol": -0.2}, "principal_values_in_HSE06_MHz": [-0.87, -0.31, -0.18], "axis_of_b_in_HSE06": "-0.60 0.65 -0.47"}], "agreement_between_methods": {"about": "Each is against HSE06. The overlap is 1 − Σ|s − s′|/Σ(|s| + |s′|) over all atoms, and is 1 where their spins are the same. The counts and the mean are over the shells above that have a principal value of 5 MHz or more in HSE06, and the mean is of the changes' sizes, in the principal value whose axis lies nearest to that of HSE06's largest. DD-PBE0 has nearly HSE06's share of exact exchange in this host, so their agreement is little test.", "DD-PBE0": {"overlap_of_the_atoms'_spins": 1.0, "shells_with_the_same_sign_of_a": "3 of 3", "same_strongest_shell": true, "mean_change_in_the_largest_principal_value_percent": 0}, "r²SCAN": {"overlap_of_the_atoms'_spins": 0.98, "shells_with_the_same_sign_of_a": "3 of 3", "same_strongest_shell": true, "mean_change_in_the_largest_principal_value_percent": 7}, "PBEsol": {"overlap_of_the_atoms'_spins": 0.93, "shells_with_the_same_sign_of_a": "3 of 3", "same_strongest_shell": true, "mean_change_in_the_largest_principal_value_percent": 17}}, "host_crystal": {"space_group": "P6_3/m", "primitive_cell_Å": ["0.0000 0.0000 -2.9061", "3.8027 -6.5865 0.0000", "-7.6055 0.0000 0.0000"], "supercell_matrix": [[0, 2, 1], [0, 1, -1], [-4, -1, 0]], "nearest_image_Å": 13.2}, "run_times": ["a rough start in PBEsol or PBEsol+U, an HSE06 relaxation, and the couplings in HSE06 and then in the three other methods, in VASP (168 atoms): 3,266 s on 16 vCPUs (AMD EPYC)."]}